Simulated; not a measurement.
{"formula": "Ba", "space_group": "Im-3m", "property": "the elastic constants, and the bulk, shear and Young's moduli, in HSE06+D3", "method": {"name": "small strains in HSE06, starting from the crystal as relaxed in HSE06+D3", "program": "dft", "run_in": "HSE06+D3", "as_run": ["The DFT code strained the relaxed crystal in HSE06+D3. Its stresses are corrected for a coarse k-mesh by runs of r²SCAN+rVV10. r²SCAN has next to no gap there, so that correction is rough."], "in_general": "The crystal is relaxed in HSE06, with D3 dispersion if its ground state is in HSE06+D3 or has layers, chains or molecules, and strained slightly along each independent direction, in its magnetic order. Each cell's atoms are relaxed on a coarse k-mesh, and r²SCAN's change of stress on a fine one corrects for that, except in magnetic, correlated or nearly gapless insulators. The moduli are Hill's means at 0 K. The DFT code relaxes the crystal and each strained cell's atoms, and gives the stresses. Our own scripts combine them and fit the constants."}, "caution": "Some of these results are doubtful; see the notes after them.", "structure": {"cell": {"a": 4.949}, "sites": [["Ba", "2a", 0, 0, 0]], "relaxed_in": "HSE06+D3", "starting_structure": "a measured one from the Crystallography Open Database"}, "values": {"bulk_modulus_in_HSE06+D3_in_GPa": 9, "shear_modulus_in_HSE06+D3_in_GPa": 6, "Young's_modulus_in_HSE06+D3_in_GPa": 15}, "notes_on_the_results": {"notes": ["The DFT code strained the relaxed crystal in HSE06+D3. Its stresses are corrected for a coarse k-mesh by runs of r²SCAN+rVV10. r²SCAN has next to no gap there, so that correction is rough.", "Elastic constants in GPa (atoms relaxed under strains of about 2%): C₁₁ = 12.3, C₁₂ = 7.0, C₄₄ = 11.1.", "A polycrystal, by Hill's mean: bulk modulus 8.8 GPa, shear modulus 6.3 GPa, Young's modulus 15.2 GPa, Poisson's ratio 0.21. The crystal is so anisotropic that the mean is only a rough guide, since Reuss's and Voigt's bounds put the shear modulus between 4.9 and 7.7 GPa.", "With 1,000 k-points on the coarse mesh in place of 729, the bulk and shear moduli are 8.7 and 6.3 GPa, and single strains' stiffnesses move by up to 3%.", "Held at the hybrid's lattice and not its own, and with its atoms relaxed, r²SCAN+rVV10 gives a bulk modulus of 9.6 GPa and a shear modulus of 6.6 GPa."], "on_the_method": {"caveats": ["With 1,000 k-points on the coarse mesh in place of 729, the bulk and shear moduli are 8.7 and 6.3 GPa, and single strains' stiffnesses move by up to 3%."]}}, "run_times": {"this_calculation": ["r²SCAN+rVV10 relaxation in a fixed cell for the elastic constants (1 atom, 19×19×19 k-mesh, 1 step): 5 s on 4 vCPUs (AMD EPYC).", "r²SCAN+rVV10 relaxation in a fixed cell for the elastic constants, 2 runs (1 atom, 19×19×19 k-mesh, 1 step): 6 s each on 16 vCPUs (AMD EPYC).", "HSE06+D3 relaxation in a fixed cell for the elastic constants, 2 runs (1 atom, 9×9×9 k-mesh, 1 step): 28 to 29 s each on 16 vCPUs (Intel Xeon).", "r²SCAN+rVV10 single point for the elastic constants, 6 runs (1 atom): from 3 s (9×9×9 k-mesh) to 15 s (19×19×19 k-mesh) on 4 vCPUs, summing to 44 s.", "HSE06+D3 single point for the elastic constants, 2 runs (1 atom, 10×10×10 k-mesh): 26 to 28 s each on 16 vCPUs (AMD EPYC).", "Together these used 36 vCPU-minutes."]}}